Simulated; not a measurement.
{"formula": "Rb6InS4", "space_group": "P6_3mc", "property": "magnetic ground state among collinear orders", "method": {"name": "r²SCAN+rVV10", "program": "dft", "known_error": "On insulators without a U in our tests, it told rightly whether a magnet has a net moment or is an antiferromagnet in 124 of 135, missed measured ordered moments by 0.4 μB on average, and gave an order to 9 of 22 that really have none. Its competing phases and elements may have used any of our builds. Put on one zero, their energies agreed within 0.13 meV per atom in nine of ten, but about one magnetic run in fifty ended in another state."}, "notes": ["The moments are spins alone, and a site's is that within a sphere whose radius is about 0.4 of its atom's shortest bond.", "A label such as Rb1 counts that element's sites, in the structure's order."], "caution": "Some of these results are doubtful; see the notes after them.", "values": {"magnetic_order": "antiferromagnetic", "kind_of_order_is_decided_in_this_method": true, "net_moment_μB_per_formula_unit": 0.0, "site_moments_μB": {"Rb1": [0.01, -0.01]}, "list_of_orders": [{"order": "the ground state's order (spins opposed in all of the Rb1–Rb1 pairs at 4.65 Å and 2/3 at 6.22 Å)", "energy_meV_per_magnetic_atom": -18.5}, {"order": "spins opposed in 2/3 of the Rb1–S2 pairs at 3.37 Å, all of the Rb1–Rb1 pairs at 4.65 Å and none at 6.22 Å", "energy_meV_per_magnetic_atom": -15.8}, {"order": "spins opposed in 2/3 of the Rb1–Rb1 pairs at 6.22 Å", "energy_meV_per_magnetic_atom": -1.1}, {"order": "parallel spins", "energy_meV_per_magnetic_atom": 0}]}, "structure": {"cell": {"a": 10.573, "c": 7.812}, "sites": [["Rb", "6c", 0.1357, 0.8643, 0], ["Rb", "6c", 0.4718, 0.5282, 0.308], ["In", "2b", "1/3", "2/3", 0.6991], ["S", "2b", "1/3", "2/3", 0.021], ["S", "6c", 0.2039, 0.7961, 0.5985]], "relaxed_in": "r²SCAN+rVV10", "starting_structure": "a calculated one from the Alexandria database"}, "ground_state": {"method": "r²SCAN+rVV10", "program": "dft", "energy_above_hull_meV_per_atom": 24}, "notes_on_the_results": {"notes": ["By their coarse meshes of k-points, the list's energies can be several meV off.", "Spins are parallel out to 4.31 Å, and opposed in all of the Rb1–Rb1 pairs at 4.63 Å and in 2/3 at 6.27 Å. Each spin is spread over several atoms or lies between them. The spin density's absolute value adds up to 0.61 μB per formula unit, and the moments within atomic spheres, without their signs, to 0.02. The state that counts as parallel spins has a net moment of 0.50 μB per formula unit.", "This is the lowest state found from 14 collinear starts. The list's distances and energies, per magnetic atom, are from rougher runs with fewer k-points, on the structure relaxed from parallel spins. With the two compared states relaxed and with the full k-points, this state lies 19.0 meV per magnetic atom below parallel spins. Most of the moment lies outside the spheres of the atoms that count as magnetic, so these energies aren't couplings between those atoms' spins. The list leaves out the starts that lost their opposed spins, or that were compared only on other k-points, and some higher states. In the list, the states at −1.1 and 0 are metals. The atoms that count as magnetic here are half of the Rb."]}}